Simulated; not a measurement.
{"formula": "ZrTiCoIr", "space_group": "F-43m", "property": "orbital make-up of the electronic states", "method": {"name": "r²SCAN, with Löwdin's projections of the states", "program": "our DFT code", "known_error": "In our tests on 61 crystals, our DFT code and VASP agreed within 0.05 eV on a centre and 1 point on a share nine times in ten, but another choice of orbitals often changes a share by 10 to 60% of itself, and typically moves a centre by 0.1 eV, or by 0.3 for an early metal's d and 0.7 for a metal's p."}, "notes": ["Our DFT code projects the states on free atoms' orbitals, made orthogonal by Löwdin's method, and our own script averages over energy, so counts and shares are approximate.", "A shell's centre is the mean energy of the middle 80% of its filled states, over all its element's atoms, and its marks are the means around their 10% and 90% points. Its count includes its share of the bonds, so a formally empty shell has one too.", "Energies are from the Fermi level, and states are counted down to −12 eV, or −17 for Zr 4d and Ti 3d. A shell may have gaps between its marks, so its centre is a mean and needn't be a level. Weight in a distant band can pull a mark far out, and the centre too.", "Densities of states are of both spins, and are converged to about 5%, except beside narrow peaks and in dips. Those at the Fermi level are averaged over about 0.1 eV, so beside a steep edge they take in its tail.", "The rest of the states lies in shells that aren't named, such as most elements' outer s, or in no orbital, as between the atoms. Most metals' empty p shells aren't projected on, so their neighbours' counts and shares take in part of that weight.", "These states are calculated without spin–orbit coupling, which would split Ir 5d.", "The remaining notes are on the crystal's structure and ground state.", "r²SCAN puts the magnetic metals Cr, Fe and Co too low in energy beside many of their compounds, so one that has been made can seem unstable, most of all where that element is among its competing phases.", "r²SCAN can give a metal moments that are too large, or that the real one lacks, and can choose the wrong order."], "structure": {"cell": {"a": 6.329}, "sites": [["Zr", "4a", 0, 0, 0], ["Ti", "4b", 0.5, 0.5, 0.5], ["Co", "4c", 0.25, 0.25, 0.25], ["Ir", "4d", 0.75, 0.75, 0.75]], "relaxed_in": "r²SCAN", "starting_structure": "a calculated one from the Alexandria database"}, "values": {"filled_shells": {"Zr 4d": {"electrons_per_atom": 3.2, "centre_eV": -3.14, "lower_mark_eV": -5.2, "upper_mark_eV": -0.7}, "Ti 3d": {"electrons_per_atom": 2.8, "centre_eV": -2.44, "lower_mark_eV": -4.7, "upper_mark_eV": -0.4}, "Co 3d": {"electrons_per_atom": 7.8, "centre_eV": -2.64, "lower_mark_eV": -4.3, "upper_mark_eV": -1.5}, "Ir 5d": {"electrons_per_atom": 7.9, "centre_eV": -3.86, "lower_mark_eV": -5.0, "upper_mark_eV": -2.3}}, "states_at_the_fermi_level_per_eV_per_atom": 0.6, "mean_states_per_eV_per_atom_in_ranges_from_the_fermi_level": {"−1.5 to 0 eV": 0.52, "−0.3 to 0 eV": 0.55, "0 to 0.3 eV": 0.57, "0 to 1.5 eV": 1.42}, "shares_at_the_fermi_level_percent": {"Ti 3d": 43, "Zr 4d": 22, "Ir 5d": 11, "Co 3d": 8, "the rest": 16}, "states_at_the_fermi_level_per_eV_per_atom_of_its_element": {"Zr 4d": 0.52, "Ti 3d": 1.04, "Co 3d": 0.19, "Ir 5d": 0.27}}, "ground_state": {"method": "r²SCAN", "program": "our DFT code", "energy_above_hull_meV_per_atom": 48, "magnetic_order": "ferromagnetic"}, "notes_on_the_results": {"notes": ["Within 1.5 eV of the Fermi level the density of states, per eV and atom and averaged over about 0.1 eV, is highest (2.39) at +1.00 eV. Within 1.5 eV of the Fermi level it is lowest (0.36) at −0.45 eV."]}, "run_times": {"this_property": ["Our DFT code, r²SCAN single point with density of states (4 atoms, 10×10×10 k-mesh, 18×18×18 k-mesh for the density of states, spin-polarised): 45 s on 4 vCPUs (AMD EPYC)."]}}